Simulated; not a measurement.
{"title": "A matched pair for the selective deposition of Si: SiH₃Cl, with no inhibitor, on H-terminated Ge and on SiO₂", "precursor": "SiH₃Cl [chlorosilane]", "series": ["Selective deposition: SiH₃Cl [chlorosilane], with no inhibitor, on two surfaces. The first is each member in turn, and the second is amorphous SiO₂ with 4.1 OH per nm²", "Selective deposition: each precursor, with no inhibitor, on two surfaces. The first is Ge(100)-(2×1), with one H on each dimer atom, and the second is amorphous SiO₂ with 4.1 OH per nm²"], "method": "Plane-wave PAW DFT, on periodic slabs. Learned potentials quenched any glass and proposed the poses and paths, and r²SCAN+rVV10 refined the lowest, so it gives the structures, bond lengths and charges. The other functionals' energies are single points on those structures, with hybrids only where the slab has a gap. A lower pose or path may exist, and only a few sorts of first reaction were searched.", "known_errors": "Such calculations failed our test of whether they predict a measured selectivity. A kinetic rule, which we fixed beforehand, turned their energies into a call of growth on one surface, on the other, or with no selectivity. It was right for 22 of 50 published cases (44%), where always saying “no selectivity” is right for 25. Of the 25 selective cases it got 6 and had 3 backwards, and it called 9 of the other 25 selective. Where all the functionals agreed it was right for 19 of 38. On 24 further cases it got 11, as does that same guess. This tests the slabs, the energies and that rule together, and says nothing of any one energy's accuracy. The simpler comparisons of rates that are given here weren't tested themselves, and neither they nor the methods' agreement should be read as a forecast of whether or where a film grows. Each surface is one small, ideal patch, which is taken to stay as it is. A rate is that of the most reactive site that was found, however scarce, so a face with few such sites can seem as reactive as one with many. Steps, grain boundaries, dirt, later reactions, the precursor's decomposition in the gas and the growth of nuclei are left out, so a ratio of first steps' rates isn't a film's selectivity. This method's transition states missed our check against measurements: r²SCAN+rVV10 put 18 of 19, mostly of small molecules on silicon and metals, lower against the gas than experiments do, and was off by 0.38 eV on average (76% of their mean size, or 3.7 decades in a rate at 250 °C), and rev-vdW-DF2 by 0.30 eV (59%). A second check judged r²SCAN+rVV10's mean errors by pass marks that we fixed beforehand. Its measurements are mostly of small molecules, and its desorptions mostly of weakly bound ones, near 200 K. The 55 free-energy barriers to desorption from metals were 22% off, mostly too high, which passes, but is no better than guessing one value for all (rev-vdW-DF2 was 30% off, mostly too low, and misses). Without Au and Ag r²SCAN+rVV10's error is 32%, which would miss. The 31 on bare oxides and graphite were 18% off, which passes (rev-vdW-DF2 was 29% off, and misses). The 20 prefactors of desorption were 1.5 decades off, mostly too high, which only just passes, but is no better than guessing one value for all. The 16 free-energy barriers to a first reaction on metals were 26% off, mostly too low, which misses (rev-vdW-DF2 was 26% off, mostly too low, and misses). The 14 free-energy barriers to a layer's decomposition on metals were 51% off, mostly too high, which misses, and is no better than guessing one value for all (rev-vdW-DF2 was 50% off, and misses). The worst was four times too high, in a perfect layer that left its fragments no free site, and 3 more layers gave no value. The 10 chances that a precursor reacts at a collision were 4.2 decades off, too high in 8, which misses, and is no better than guessing one value for all (rev-vdW-DF2 was 4.0 decades off, too high in 8, and misses). About half of those references are our estimates from the dose that saturates a face, whereas the calculation is for its best site. The 12 chances that H₂ or CH₄ reacts at a collision with a metal were 1.6 decades off, too high in 12, which passes (rev-vdW-DF2 was 1.0 decades off, too high in 10, and passes). The 43 full layers' densities were 27% off, which misses. On metals the outcome was right for 42 of 43 molecules that react on heating, and 18 of 27 that leave whole, which misses. Another 5 of its slowest cases hadn't ended. No rate was checked for a precursor of Mo, Ru or Hf, on a native oxide, or for any precursor on a layer. Our H-terminated Ge(100) is taken to keep all its H, but a dimer's loss of H₂ costs only 1.3 eV on average in r²SCAN+rVV10. So a hot face has some bare dimers, whose reactions are left out, and can outweigh those that are given. The SiO₂ slab isn't in its lowest form. The values here count from the slab as it was prepared, unless they say otherwise.", "definitions": "Energies are electronic ones, in eV, with no zero-point term. A binding energy, a top and a reaction energy count from the surface and the molecule apart, and are negative where they lie lower. A reaction's top is its highest saddle, or what stands in for one, and its products may lie higher still. Its barrier is that top above the whole molecule's bound state, as it's given. No barrier was searched between that state and the gas or a path's start, so the desorption barrier is taken as the binding's size. A reaction's values are those of the site where its path was followed, and its product may lie lower at another. A table of the fastest reaction's rates takes each method's own fastest at each temperature. A star marks what is bound to the surface, and ·H a molecule or ligand that has taken up a hydrogen.", "rates": {"about": "Rates are by transition-state theory, from each named method's energies on r²SCAN+rVV10's structures, with a value for each temperature. The spread is the range of the methods' logarithms. rev-vdW-DF2 and optB88-vdW are close kin, so their agreement shows little. Gases are ideal, with their translation, rigid rotation, symmetry number and spin. Calculated vibrations are r²SCAN+rVV10's harmonic ones, of the whole molecule and of the surface's light atoms that it engages. A small imaginary one counts as real, and any under 50 cm⁻¹ is raised to that. Estimated vibrations come from a rule of ours, which turns a gas's rigid motions into soft vibrations and is fitted to calculated ones, so their prefactors are only typical ones. On 919 calculated states, most of them outside that fit, it misses the free energy's thermal part by 12% on average (about 13-fold in a rate at 280 °C), and by far more with bulky ligands, so it's shifted to match a like calculated state where there is one. Every site is taken to cover 0.2 nm², to match the calculated one, to ignore its neighbours and to trap each molecule that strikes it while it's empty. Desorption follows from that by detailed balance. “At once” marks a constant over kT/h, about 10¹³ s⁻¹, where this theory fails and no spread is given. A reaction's rate is how fast an unreacted site is converted for good, if that were its only reaction. A product can fall back until its by-product leaves, or until a further step uses it up, which is assumed to take a second. Only the time that a site spends unreacted is counted, so a rate can exceed that step's. The rate includes the wait for a molecule, so it can't exceed the collisions, and methods that all reach that limit may still differ on the barrier. Tunnelling, other conformers and a weakly bound molecule's free gliding are left out, so the spread isn't the whole error. These are single steps on an ideal face, and not rates of growth.", "celsius": [400, 500, 600], "pressures_Pa": {"precursor": 10}}, "surfaces": {"H-terminated Ge": {"is": "Ge(100)-(2×1), with one H on each dimer atom", "slab's_band_edges_from_the_vacuum_eV": {"r²SCAN+rVV10": {"highest_filled": -4.93, "lowest_empty": -3.54}, "HSE06-D3(BJ)": {"highest_filled": -5.11, "lowest_empty": -3.32}}}, "SiO₂": {"is": "amorphous SiO₂ with 4.1 OH per nm²", "note": "This is one patch of 1.5 nm² of one glass, whose sites differ from each other and from other patches'. It has strained small rings, and hollows about 5 Å deep.", "slab's_band_edges_from_the_vacuum_eV": {"r²SCAN+rVV10": {"highest_filled": -8.15, "lowest_empty": -1.93}, "HSE06-D3(BJ)": {"highest_filled": -9.09, "lowest_empty": -1.75}}}}, "precursor_on_the_clean_surfaces": {"H-terminated Ge": {"cell": "1.28 nm², 80 atoms before the gas, 2×2 k-points and 510 eV", "whole_molecule": {"held_by": "no bond or hydrogen bond, going by distances", "shortest_distances_Å": {"its Si to the face's H": 2.75}, "binding_energy_eV": {"r²SCAN+rVV10": -0.27, "rev-vdW-DF2": -0.25, "optB88-vdW": -0.33, "HSE06-D3(BJ)": -0.41, "ωB97M-V": -0.35, "spread": "0.16 eV (59%)"}, "vibrations": "calculated", "desorption": {"log10_rate_constant_per_second": {"r²SCAN+rVV10": ["at once", "at once", "at once"], "rev-vdW-DF2": ["at once", "at once", "at once"], "optB88-vdW": ["at once", "at once", "at once"], "HSE06-D3(BJ)": [12.9, 13.2, "at once"], "ωB97M-V": ["at once", "at once", "at once"]}}}, "fastest_reaction_by_r²SCAN+rVV10_at_500_C": {"equation": "Ge–H* + SiH₃Cl → Ge–Cl* + SiH₄", "doubts": ["Some of these results are doubtful; see the notes after them."], "sort": "a swap of its Cl for the hydrogen of the face's Ge–H", "lengths_at_its_top_Å": {"Ge–H, parting": 1.86, "Ge–Cl, forming": 3.1, "Si–H, forming": 1.55}, "barrier_eV": {"r²SCAN+rVV10": 1.59, "rev-vdW-DF2": 1.41, "optB88-vdW": 1.38, "HSE06-D3(BJ)": 1.62, "ωB97M-V": 1.7, "spread": "0.32 eV (20%)"}, "top_eV": {"r²SCAN+rVV10": 1.31, "rev-vdW-DF2": 1.16, "optB88-vdW": 1.05, "HSE06-D3(BJ)": 1.22, "ωB97M-V": 1.35, "spread": "0.30 eV (23%)"}, "reaction_energy_with_the_by_product_in_the_gas_eV": {"r²SCAN+rVV10": 0.08, "rev-vdW-DF2": 0.01, "optB88-vdW": -0.03, "HSE06-D3(BJ)": 0.04, "ωB97M-V": 0.11, "spread": "0.14 eV"}, "desorption_barrier_of_the_by_product_eV": {"r²SCAN+rVV10": 0.17, "rev-vdW-DF2": 0.15, "optB88-vdW": 0.21, "HSE06-D3(BJ)": 0.23, "ωB97M-V": 0.22, "spread": "0.08 eV (47%)"}, "vibrations": "calculated", "log10_prefactor_per_second_at_500_C": 12.7, "notes_on_the_results": {"doubts": ["Another proposed path, which might be lower, came to nothing in DFT."]}}, "log10_rate_of_the_fastest_reaction_per_site_per_second": {"r²SCAN+rVV10": [-8.6, -7.2, -6.2], "rev-vdW-DF2": [-7.4, -6.2, -5.2], "optB88-vdW": [-6.6, -5.5, -4.6], "HSE06-D3(BJ)": [-7.9, -6.6, -5.6], "ωB97M-V": [-8.9, -7.5, -6.4], "spread": [2.3, 2.0, 1.8]}, "other_reactions": [{"equation": "Ge–H* + SiH₃Cl → Ge–SiH₃* + HCl", "r²SCAN+rVV10": {"top_eV": 1.42, "reaction_energy_with_the_by_product_in_the_gas_eV": 0.49}}, {"equation": "Ge–H* + SiH₃Cl → Ge–SiH₂Cl* + H₂", "r²SCAN+rVV10": {"top_eV": 1.61, "reaction_energy_with_the_by_product_in_the_gas_eV": -0.37}}]}, "SiO₂": {"cell": "1.45 nm², 101 atoms before the gas, 1×1 k-points and 540 eV", "whole_molecule": {"held_by": "no bond or hydrogen bond, going by distances", "shortest_distances_Å": {"its Si to the face's O": 3.05}, "bader_charge_of_the_bound_molecule_e": 0.01, "binding_energy_eV": {"r²SCAN+rVV10": -0.55, "rev-vdW-DF2": -0.52, "optB88-vdW": -0.67, "HSE06-D3(BJ)": -0.64, "ωB97M-V": -0.6, "spread": "0.15 eV (27%)"}, "vibrations": "calculated", "desorption": {"log10_prefactor_per_second_at_500_C": 14.8, "log10_rate_constant_per_second": {"r²SCAN+rVV10": [11.9, 12.3, 12.6], "rev-vdW-DF2": [12.1, 12.5, 12.7], "optB88-vdW": [11.0, 11.5, 11.8], "HSE06-D3(BJ)": [11.2, 11.7, 12.0], "ωB97M-V": [11.5, 12.0, 12.3], "spread": [1.1, 1.0, 0.9]}}}, "fastest_reaction_by_r²SCAN+rVV10_at_500_C": {"equation": "O–H* + SiH₃Cl → O–SiH₃* + HCl", "sort": "exchange of its Cl with the face's O–H", "lengths_at_its_top_Å": {"O–H, parting": 0.97, "Si–Cl, parting": 2.35, "H–Cl, forming": 2.31, "Si–O, forming": 1.98}, "barrier_eV": {"r²SCAN+rVV10": 0.95, "rev-vdW-DF2": 1.01, "optB88-vdW": 1.08, "HSE06-D3(BJ)": 1.09, "ωB97M-V": 1.04, "spread": "0.14 eV (15%)"}, "top_eV": {"r²SCAN+rVV10": 0.4, "rev-vdW-DF2": 0.49, "optB88-vdW": 0.41, "HSE06-D3(BJ)": 0.44, "ωB97M-V": 0.44, "spread": "0.09 eV (22%)"}, "reaction_energy_with_the_by_product_in_the_gas_eV": {"r²SCAN+rVV10": -0.09, "rev-vdW-DF2": -0.05, "optB88-vdW": -0.13, "HSE06-D3(BJ)": -0.1, "ωB97M-V": -0.13, "spread": "0.08 eV"}, "desorption_barrier_of_the_by_product_eV": {"r²SCAN+rVV10": 0.43, "rev-vdW-DF2": 0.39, "optB88-vdW": 0.43, "HSE06-D3(BJ)": 0.42, "ωB97M-V": 0.35, "spread": "0.08 eV (19%)"}, "vibrations": "calculated", "log10_prefactor_per_second_at_500_C": 11.3}, "log10_rate_of_the_fastest_reaction_per_site_per_second": {"r²SCAN+rVV10": [-3.4, -2.8, -2.4], "rev-vdW-DF2": [-4.0, -3.4, -2.9], "optB88-vdW": [-3.4, -2.9, -2.4], "HSE06-D3(BJ)": [-3.7, -3.1, -2.7], "ωB97M-V": [-3.7, -3.1, -2.7], "spread": [0.6, 0.6, 0.5]}, "other_reactions": [{"equation": "O–H* + SiH₃Cl → O–SiH₂Cl* + H₂", "r²SCAN+rVV10": {"top_eV": 0.61, "reaction_energy_with_the_by_product_in_the_gas_eV": -0.93, "the_same_with_the_product_settled_to_a_lower_form_which_the_rates_do_not_use_eV": -1.14}}]}}, "comparison": {"about": "These are calculated steps on ideal slabs, and no forecast of whether or where a film grows, even where the methods agree. A rule that we built on such steps called 22 of 50 published cases of selective deposition rightly (44%), where always saying “no selectivity” gets 25. What follows comes from the same states as the rates above. The precursor's uptake is how often an empty site gains it for at least a second. Where the bound molecule stays that long, every collision is assumed to count, less any that a calculated saddle before that state turns back. Otherwise it's the collisions times the chance of its likeliest reaction that leaves its central atom there. It has a range where a product can fall back or carry that atom off, or where the whole molecule, if it ignored its neighbours, would fill most sites but leaves within a second, as the further step that uses that state up takes a second or no time. Where r²SCAN+rVV10 has a by-product leave within that second, its calculated exit is the further step, and gives no range.", "log10_of_the_precursor's_uptake_on_H-terminated Ge_over_that_on_SiO₂": {"r²SCAN+rVV10": [-5.7, -4.7, -4.0], "rev-vdW-DF2": [-4.1, -3.4, -2.8], "optB88-vdW": [-4.2, -3.4, -2.8], "HSE06-D3(BJ)": [-4.6, -3.8, -3.1], "ωB97M-V": ["-6.4 to -5.2", "-5.4 to -4.3", -4.6], "spread": [2.3, 2.0, 1.8]}, "at_500_C": "By r²SCAN+rVV10, on H-terminated Ge the precursor is taken up by reacting (Ge–H* + SiH₃Cl → Ge–SiH₃* + HCl), at about 10^-8 s⁻¹. On H-terminated Ge every H is taken to stay, but some may leave as H₂ at this temperature, and the uptake at the freed atoms, which is left out, could be far faster and so overturn any lead of the other face's. On SiO₂ the precursor is taken up by reacting (O–H* + SiH₃Cl → O–SiH₃* + HCl), at about 10^-3 s⁻¹. Its calculated uptake is at least tenfold faster on SiO₂ by all 5 methods."}, "run_times": {"about": "Measured hours of all the calculations that this pair draws on, most of which other records share. A card is a GPU.", "programs": ["dft", "dft", "PET-MAD-S 1.6.0", "simple-dftd3 1.7"], "r²SCAN+rVV10": {"core_hours": 157.36}, "rev-vdW-DF2": {"core_hours": 9.0}, "optB88-vdW": {"core_hours": 9.36}, "HSE06-D3(BJ)": {"core_hours": 64.03}, "ωB97M-V": {"core_hours": 208.95, "card_hours": 0.01}, "searches, and other runs": {"core_hours": 128.63, "card_hours": 0.14}}}